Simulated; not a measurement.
{"property": "capture of carriers at a defect's level", "host": "Hf₀.₅Zr₀.₅O₂ in hafnia's polar orthorhombic form, with Hf and Zr in alternate (001) planes", "formula": "HfZrO4", "space_group": "Pc", "defect": "La on a site of Zr next to W on a site of Hf", "symbol": "La_Zr–W_Hf", "level": "(+2/+1)", "series": ["Capture at the levels of La_Zr–W_Hf in Hf₀.₅Zr₀.₅O₂ in hafnia's polar orthorhombic form, with Hf and Zr in alternate (001) planes", "Capture at the (+2/+1) level of La_Zr in Hf₀.₅Zr₀.₅O₂ in hafnia's polar orthorhombic form, with Hf and Zr in alternate (001) planes, alone and with a neighbouring defect", "Capture at the (+2/+1) level of W_Hf in Hf₀.₅Zr₀.₅O₂ in hafnia's polar orthorhombic form, with Hf and Zr in alternate (001) planes, alone and with a neighbouring defect"], "method": "Every value is calculated by DFT, and not measured, in our plane-wave PAW DFT code. Each is under its method's name: the screened hybrid HSE06; DD-r²SCAN, which is r²SCAN with a share of 1/ε∞ = 0.205 of unscreened exact exchange; the middle-range hybrid HISS; or plain r²SCAN, whose gap is too narrow. The cell has 144 sites, on r²SCAN's lattice, with one mean-value k-point and smooth cutoffs centred on 510 eV (HSE06 and HISS) and 540 eV (DD-r²SCAN and r²SCAN). Each charge's start came from a search of many sites, shapes and spins in r²SCAN and HSE06, on an earlier build. HSE06 relaxed those starts. To find two states that a downhill path joins, one charge's structure is then given the other charge and relaxed. Each method relaxed both states at those spins, and followed each along the line through the minima, with closed shells kept unpolarised. Lower electronic states were searched for at both minima's structures, and not at the other points. The points take a looser SCF tolerance than the default, which moved a test's energy by under 0.2 meV. Where the carrier leaves its orbital on the defect, the difference of the two curves is extended as a straight line. Levels have Kumagai and Oba's correction (Phys. Rev. B 89, 195205), and count from that method's own band edges. The ions beyond the cell are added, as a second vibration that a point charge displaces, to the relaxation energies, Huang–Rhys factors, light, barriers and cross-sections. Cross-sections follow Alkauskas, Yan and Van de Walle (Phys. Rev. B 90, 075202), on each method's anharmonic curves. All take HSE06's electron–phonon coupling with the bands within 26 meV of the edge, uncorrected for the cell's charge, and a point charge's Sommerfeld factor at HSE06's harmonic mean mass. That analysis is by our own code. There is no spin–orbit coupling, dispersion term, vibrational entropy or narrowing of the gap by vibrations.", "lab_check": {"result": "This kind missed most of the marks that were set before it was compared with measurements. Only its levels passed. The figures are HSE06's, mostly for Si, Ge and GaN, and no gate oxide or silicon nitride was checked.", "levels": "Passed in HSE06 and DD-r²SCAN, and missed in the other two. 55 of 57 were found, and missed by 0.13 eV on average (10% of the gap), and by up to 0.67. DD-r²SCAN's missed by 0.13, HISS's by 0.18 and r²SCAN's by 0.28. Differences within a host missed by 0.14 eV, which is 90% of their mean size, though those over 0.2 eV had the right sign in 93% of pairs. The only three in oxides (Ga₂O₃ and ZnO) were all about 0.4 eV too shallow (34 to 71% of their depth). HSE06's gaps of GaN and AlN are 8% too narrow, and the other hybrids' 5 to 16% too wide. Oxides' gaps may be further off.", "relaxation_energies": "Missed. 20 were too large by 0.17 eV on average (53% of the measured mean), as an offset and not a factor, and the other hybrids' were larger still. In GaN about 0.07 eV of that comes from how the measured ones are defined. Changes within a host were good to 28%, and those over 0.1 eV had the right sign in 96% of pairs. Ten phonon energies were 37% too low, largely as they leave out the ions beyond the cell.", "light": "Missed. All 16 energies were too low, by 0.45 eV on average (17%; DD-r²SCAN's missed by 12% and HISS's by 11%) and by up to 1.3 in ZnO, though changes over 0.2 eV within a host all had the right sign. Ten widths in GaN were within 11% on average, but their order was unreliable.", "cross_sections": "Missed badly. 30 of 44 got a value. The 16 that release under three times their relaxation energy were off by a median factor of 10, and by up to 10⁵. The other 14 were off by a median factor of about 6,000, and by up to 10¹⁰ or more, nearly all too low, as were all 7 at attractive centres.", "barriers": "Missed. The cross-sections' own had a value for only 11, which missed by 0.02 eV on average, or as much as their size. Of the 16 classical barriers on the curves, 8 were under 0.1 eV, and the rest were 0.12 to 2.3 eV. So a high barrier or a small cross-section here doesn't show that the real capture is slow."}, "known_error": "A random sample, of 69 levels of 25 defects, was repeated in HSE06 in a cell about twice as large, at one k-point. In gaps over 2 eV the levels moved by 0.3% of the gap on average, the relaxation energies by 1.5% of their mean and the barriers by 5% of theirs. In narrower gaps those were 1.3%, 7% and 27%, the last mostly in a few cases. Cross-sections typically moved under twofold, but at worst by over 10⁵ (in Ge). By the later, fuller set of those repeats, about one in nine distances between the minima, and one in seven Huang–Rhys factors, moved by 10% or more. Searching 26 crossings in all coordinates changed their barriers by about 20% of their mean, and lowered 5 by over 0.1 eV. In a small cell, VASP's HSE06 repeated 172 sums of the two relaxation energies to 0.3% of their mean in the wider gaps, and to 0.5% in the narrower. In one more it ended in another electronic state, and was 55% higher. A barrier that rests on an extended curve is rough. Searching 61 defects again, with three times the random moves, found a lower state at 7 of their 183 stable charges (4%).", "definitions": "Q is the mass-weighted distance along the straight line from the higher charge's minimum (x = 0) to the lower's (x = 1). A charge's relaxation energy is its energy at the other's structure above its own minimum. Its phonon energy is from the cell's curvature along Q about that minimum, and its Huang–Rhys factor counts the phonons in its relaxation. A barrier on the curves is the least classical energy at which the two states meet, with the carrier at its band's edge. Tunnelling or a crossing off the line can make a real activation energy far lower, and a repulsive centre's field adds to it. Marcus's is (released − λ)²/4λ, for the mean relaxation energy λ, where the two are within twofold. A capture is inverted if it releases more than the final charge's relaxation energy. Light's energies are vertical ones, between the level and that band's edge. They're given where they lie in the gap and both charges keep the carrier on the defect, and don't show that it glows. A width is at half height, for a Gaussian. It takes one vibration along the line for all those in the cell, and so is narrower than they would give wherever soft and stiff ones both take part. A cross-section is for direct capture by many phonons alone, into one final structure, and is the coefficient over √(3kT/m), with the density-of-states mass. It leaves out capture through excited or hydrogen-like states, other vibrations, Auger capture and light, so a real one can be far larger. The carrier is taken to be in its band, though many oxides trap holes by themselves. A host's atom between the sites, with an empty site beside it, has sometimes just swung aside by about 1 Å, with its bonds whole. A small v is a vacancy.", "notes_with_values_in_HSE06_unless_they_name_another_method": ["In this host HSE06 traps a hole with no defect, about 0.35 eV from its band's edge. So a defect binds one only by as much as its level is deeper than that.", "Some of these results are doubtful; see the notes after them."], "band_gap_eV": {"HSE06": 5.62, "DD-r²SCAN": 6.33, "HISS": 6.49, "r²SCAN": 4.47}, "level_above_valence_band_eV": {"HSE06": 0.47, "DD-r²SCAN": 0.83, "HISS": 0.9, "r²SCAN": -0.14}, "distance_between_the_minima_u½Å": {"HSE06": 2.91, "DD-r²SCAN": 3.02, "HISS": 3.14, "r²SCAN": 2.48}, "longest_move_of_an_atom_Å": {"HSE06": 0.22, "DD-r²SCAN": 0.19, "HISS": 0.17, "r²SCAN": 0.18}, "part_of_each_relaxation_energy_from_ions_beyond_the_cell_eV": 0.29, "states": [{"charge": 2, "net_spin_μB": 1, "structure_in_HSE06": "One W lies on a 7-fold site of Hf, with 7 O at 1.81 to 2.29 Å. One La lies on a 7-fold site of Zr, with 8 O at 2.20 to 2.91 Å. Those two atoms are 3.49 Å apart.", "relaxation_is_a_rough_one_from_an_extended_curve_in": "HSE06, DD-r²SCAN and r²SCAN", "relaxation_energy_eV": {"HSE06": 1.07, "DD-r²SCAN": 1.16, "HISS": 1.3, "r²SCAN": 0.69}, "phonon_energy_meV": {"HSE06": 30, "DD-r²SCAN": 30, "HISS": 30, "r²SCAN": 26}, "Huang_Rhys_factor": {"HSE06": 30.0, "DD-r²SCAN": 33.0, "HISS": 37.0, "r²SCAN": 19.0}}, {"charge": 1, "net_spin_μB": 0, "structure_in_HSE06": "One W lies on a 7-fold site of Hf, with 7 O at 1.82 to 2.26 Å. One La lies on a 7-fold site of Zr, with 8 O at 2.21 to 2.86 Å. Those two atoms are 3.50 Å apart.", "relaxation_energy_eV": {"HSE06": 1.42, "DD-r²SCAN": 1.4, "HISS": 1.47, "r²SCAN": 1.09}, "phonon_energy_meV": {"HSE06": 33, "DD-r²SCAN": 32, "HISS": 33, "r²SCAN": 33}, "Huang_Rhys_factor": {"HSE06": 38.0, "DD-r²SCAN": 38.0, "HISS": 40.0, "r²SCAN": 28.0}}], "electron_capture": {"reaction": "La_Zr–W_Hf(+2) + e⁻ → La_Zr–W_Hf(+1)", "centre": "attractive", "energy_released_eV": {"HSE06": 5.15, "DD-r²SCAN": 5.5, "HISS": 5.59, "r²SCAN": 4.61}, "barrier_rests_on_an_extended_curve_in": "HSE06, DD-r²SCAN and r²SCAN", "barrier_on_the_curves_eV": {"DD-r²SCAN": "over 2.5", "HISS": "over 2.5"}, "Marcus's_barrier_eV": {"HSE06": "over 2.5", "DD-r²SCAN": "over 2.5", "HISS": "over 2.5", "r²SCAN": "over 2.5"}, "emitted_light_eV": {"HSE06": 3.73, "DD-r²SCAN": 4.1, "HISS": 4.13, "r²SCAN": 3.52}, "its_width_at_0_K_eV": {"HSE06": 0.61, "DD-r²SCAN": 0.58, "HISS": 0.58, "r²SCAN": 0.57}, "doubts_on_the_cross_section": "In HSE06 the capture releases over three times its relaxation energy, where one vibration gives far too little, and other routes usually take over. The coupling along the line is very weak, as it is where symmetry forbids it, so other vibrations, or a band just past the edge, may carry the capture. An attractive centre often captures much faster through its hydrogen-like states.", "direct_multiphonon_cross_section_at_300_K_cm²": {"HSE06": "under 1e-24", "DD-r²SCAN": "under 1e-24", "HISS": "under 1e-24", "r²SCAN": "under 1e-24"}, "in_HSE06": {"coupling_eV_per_u½Å": 0.0034, "coupling_taken_at": "La_Zr–W_Hf(+2)", "Sommerfeld_factor_at_300_K": 18.0}}, "hole_capture": {"reaction": "La_Zr–W_Hf(+1) + h⁺ → La_Zr–W_Hf(+2)", "centre": "repulsive", "energy_released_eV": {"HSE06": 0.47, "DD-r²SCAN": 0.83, "HISS": 0.9, "r²SCAN": -0.14}, "barrier_rests_on_an_extended_curve_in": "DD-r²SCAN and r²SCAN", "barrier_on_the_curves_eV": {"DD-r²SCAN": 0.03, "HISS": 0.04}, "Marcus's_barrier_eV": {"HSE06": 0.12, "DD-r²SCAN": 0.04, "HISS": 0.04, "r²SCAN": 0.3}, "absorbed_light_that_frees_the_carrier_eV": {"HSE06": 1.88, "DD-r²SCAN": 2.23, "HISS": 2.37, "r²SCAN": 0.95}, "direct_multiphonon_cross_section_at_300_K_cm²": {"HSE06": 1e-17, "DD-r²SCAN": 1.7e-16, "HISS": 1.3e-16, "r²SCAN": 5.3e-21}, "its_range_among_the_hybrids_in_decades": 1.2, "in_HSE06": {"coupling_eV_per_u½Å": 0.032, "coupling_taken_at": "La_Zr–W_Hf(+2)", "Sommerfeld_factor_at_300_K": 0.016, "coefficient_at_300_K_cm³_per_s": 7.7e-11, "cross_section_cm²": {"150 K": 8.6e-19, "450 K": 3.6e-17}, "its_activation_energy_near_300_K_eV": 0.09}}, "agreement_between_methods": {"the_level_lies": {"in the gap's lower half": "HSE06, DD-r²SCAN and HISS", "outside the gap": "r²SCAN"}, "the_lower_barrier_on_the_curves_is": {"the hole's": "HSE06, DD-r²SCAN, HISS and r²SCAN"}, "the_electron's_capture_is": {"inverted": "HSE06, DD-r²SCAN, HISS and r²SCAN"}, "the_hole's_capture_is": {"not inverted": "HSE06, DD-r²SCAN, HISS and r²SCAN"}, "range_of_λ_among_the_hybrids_as_percent_of_its_mean": 11}, "atoms_in_HSE06": {"orbital_that_takes_the_carrier": "By Löwdin's projections at x = 0.5 and one k-point, which can make like atoms differ, it has 49% on O13 (mostly p) and 27% on O12 (mostly p), and 10% on the half of the atoms that is furthest from the defect.", "bonds_and_near_distances_that_change_most_Å_from_+2_to_+1": ["O12–O13 2.30 → 2.64", "O12–La1 2.518 → 2.381", "Hf1–O13 2.275 → 2.142", "O13–Zr2 2.155 → 2.029", "Zr2–O15 2.156 → 2.253", "Zr1–O1 2.538 → 2.464", "O14–Zr1 2.135 → 2.208"], "columns": "atom | place at x = 0, in Å from the defect's middle | move to x = 1, in Å | moments at x = 0 and 1, in μB | Bader charges likewise", "nearest_atoms": ["W1 | -1.18 0.05 1.28 | 0.00 0.01 -0.02 | 0.00 0.00 | 3.22 3.22", "La1 | 1.18 -0.05 -1.28 | 0.04 -0.01 0.01 | 0.02 0.00 | 2.21 2.20", "O1 | -2.05 -1.41 0.65 | 0.01 0.00 -0.04 | 0.00 0.00 | -1.18 -1.19", "O2 | -0.36 1.31 0.10 | 0.01 0.01 0.00 | 0.00 0.00 | -1.25 -1.25", "O3 | 0.42 -0.92 0.87 | 0.00 0.01 0.01 | 0.00 0.00 | -1.27 -1.26", "O4 | -2.44 1.00 2.41 | -0.01 -0.01 -0.01 | 0.00 0.00 | -1.29 -1.29", "O5 | -0.78 -0.85 3.04 | -0.01 0.00 -0.01 | 0.00 0.00 | -1.28 -1.29", "O6 | 2.00 -1.89 -2.16 | 0.05 0.01 -0.04 | 0.00 0.00 | -1.35 -1.35", "O7 | 0.09 1.39 2.48 | -0.02 0.00 0.00 | 0.00 0.00 | -1.35 -1.35", "O8 | -2.80 1.02 -0.01 | 0.01 -0.03 -0.01 | 0.00 0.00 | -1.34 -1.34", "O9 | 2.57 1.19 0.05 | 0.02 0.02 0.02 | 0.01 0.00 | -1.37 -1.38", "O10 | -0.07 1.49 -2.63 | 0.03 0.02 0.01 | 0.00 0.00 | -1.39 -1.39", "O11 | 2.79 1.16 -2.65 | 0.02 0.02 0.00 | 0.00 0.00 | -1.37 -1.38", "O12 | -0.98 -1.04 -2.10 | 0.21 0.00 -0.03 | 0.32 0.00 | -1.16 -1.34", "Zr1 | -1.49 -2.83 -1.38 | -0.03 0.12 -0.04 | -0.01 0.00 | 2.71 2.72", "Zr2 | -4.20 0.14 -1.29 | 0.04 -0.12 -0.03 | 0.00 0.00 | 2.75 2.74", "O13 | -3.20 -1.62 -2.02 | -0.12 -0.07 0.00 | 0.58 0.00 | -1.00 -1.36", "O14 | -2.78 -3.89 -0.05 | 0.00 0.00 0.01 | 0.00 0.00 | -1.39 -1.40", "O15 | -5.42 1.41 -0.04 | 0.00 -0.01 0.00 | 0.00 0.00 | -1.38 -1.39", "O16 | -5.84 -0.97 -2.06 | -0.08 0.01 0.01 | 0.03 0.00 | -1.35 -1.36", "Hf1 | -3.83 -2.69 -3.93 | 0.00 0.03 0.07 | 0.01 0.00 | 2.78 2.78"]}, "curves_in_HSE06": {"columns": "x | Q in u½Å | the cell's energy in eV above its own minimum, of La_Zr–W_Hf(+2) | of La_Zr–W_Hf(+1). Brackets mark a point that the curve leaves out, as one charge's electrons are changing their state there or before it, and a dash one that wasn't obtained.", "points": ["-1.53 | -4.47 | 2.629 | (7.355)", "-1.16 | -3.38 | 1.423 | 5.522", "-0.78 | -2.29 | 0.618 | 3.735", "-0.40 | -1.17 | 0.155 | 2.264", "0.00 | 0.00 | 0.000 | 1.132", "0.25 | 0.73 | 0.055 | 0.631", "0.50 | 1.46 | 0.211 | 0.279", "0.75 | 2.18 | 0.448 | 0.069", "1.00 | 2.91 | (0.671) | 0.000", "1.36 | 3.95 | (0.798) | 0.139", "1.74 | 5.07 | – | 0.600", "2.13 | 6.20 | – | 1.402", "2.54 | 7.38 | – | 2.604"]}, "host_crystal": {"primitive_cell_Å": ["0.0000 5.0511 0.0000", "-0.0077 0.0000 5.0781", "5.2654 0.0000 -0.0080"], "supercell_matrix": [[-2, 1, -1], [1, -2, -1], [-1, -2, 1]], "nearest_image_Å": 12.5, "means_over_directions_in_r²SCAN": {"optical_permittivity": 4.88, "static_permittivity": 23.6, "mean_longitudinal_optical_phonon_meV": 83}, "masses_of_one_band_and_valley_in_HSE06": {"electron": {"density_of_states": 1.8, "harmonic_mean": 1.8}, "hole": {"density_of_states": 2.5, "harmonic_mean": 1.7}}}, "notes_on_the_results": {"notes_with_values_in_HSE06_unless_they_name_another_method": ["The search for starts, in HSE06 or r²SCAN, met a state well under its own lowest La_Zr–W_Hf(+2), at this charge or another, in which the host had rearranged further or another defect had formed. That state wasn't taken as a start.", "This La_Zr–W_Hf(+1) lies 0.03 eV above the lowest that was found at that charge. The level between the two charges' lowest states is at 0.44 eV from the valence band's edge.", "In r²SCAN the level lies outside the gap, so one of the two charges would give up its carrier to a band.", "With no defect, this host traps two holes in HSE06 as an O–O bond, and this level is little deeper than that, if at all. "]}, "run_times": ["HSE06 relaxation and search for lower electronic states in our DFT code, 3 runs (144 atoms): 29 to 37 s each on one H100.", "HSE06 in our DFT code: both charges' relaxations, the points of both curves, and the searches for lower electronic states (144 atoms): 218 s on one H100.", "HSE06 relaxation of the perfect supercell, and band edges in the primitive cell, in our DFT code (144 atoms): 24 s on one H200.", "HSE06 electron–phonon couplings with the band edges in our DFT code (144 atoms): 102 s on one H100.", "DD-r²SCAN in our DFT code: both charges' relaxations, the points of both curves, and the searches for lower electronic states (144 atoms): 304 s on one H100.", "DD-r²SCAN relaxation of the perfect supercell, and band edges in the primitive cell, in our DFT code (144 atoms): 24 s on one H200.", "HISS in our DFT code: both charges' relaxations, the points of both curves, and the searches for lower electronic states (144 atoms): 313 s on one H100.", "HISS relaxation of the perfect supercell, and band edges in the primitive cell, in our DFT code (144 atoms): 34 s on one H200.", "r²SCAN in our DFT code: both charges' relaxations, the points of both curves, and the searches for lower electronic states (144 atoms): 996 s on 32 vCPUs (Intel Xeon 6975P-C).", "r²SCAN relaxation of the perfect supercell, and band edges in the primitive cell, in our DFT code (144 atoms): 17 s on 32 vCPUs (AMD EPYC)."]}